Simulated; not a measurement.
{"formula": "TiRhIrPt", "space_group": "Pmmm", "property": "plasma frequency and Fermi velocity", "method": {"name": "r²SCAN", "program": "The DFT code and BoltzTraP2 26.3.1", "known_error": "In our tests on 28 metals, its plasma frequencies missed the measured ones by 13% in the median and were mostly too high, most of all in the magnets Fe and FeSn, at 1.7 and 2.6 times the measured."}, "notes": ["BoltzTraP2 interpolated the bands from 559 irreducible k-points. The sums over the Fermi surface are at 300 K, without spin–orbit coupling. The plasma frequency is Drude's, unscreened. All electrons are taken to have one mean free path λ, which isn't calculated. Correlations that make electrons heavier are left out."], "values": {"plasma_frequency_eV": 5.4, "rms_fermi_velocity_1e5_m_per_s": 6.14, "resistivity_times_mean_free_path_1e-16_ohm_m2": 10.8, "lowest_plasma_frequency_eV": 5.14, "highest_plasma_frequency_eV": 5.68, "resistivity_times_mean_free_path_along_best_axis_1e-16_ohm_m2": 9.87, "resistivity_times_mean_free_path_along_worst_axis_1e-16_ohm_m2": 11.9}, "structure": {"cell": {"a": 3.81, "b": 3.862, "c": 3.901}, "sites": [["Ti", "1a", 0, 0, 0], ["Rh", "1d", 0.5, 0, 0.5], ["Ir", "1f", 0.5, 0.5, 0], ["Pt", "1g", 0, 0.5, 0.5]], "relaxed_in": "r²SCAN", "starting_structure": "a calculated one from the Alexandria database"}, "ground_state": {"method": "r²SCAN", "program": "dft", "energy_above_hull_meV_per_atom": 7, "magnetic_order": "none"}, "notes_on_the_results": {"notes": ["The plasma frequency is 5.68 eV along c, 5.38 along b and 5.14 along a, with a root mean square of 5.40. On their own k-mesh, these sums have 0.43 states per eV and atom at the Fermi level.", "The resistivity times λ is 9.87 × 10⁻¹⁶ Ω m² along c, 10.8 along b and 11.9 along a, with a harmonic mean of 10.8."]}, "run_times": {"this_property": ["r²SCAN single point with band energies, 3 runs (4 atoms, 700 k-points): from 13 s (bands at 221 k-points) to 17 s (bands at 559 k-points) on 4 vCPUs (AMD EPYC), summing to 45 s.", "BoltzTraP2, band interpolation and Boltzmann transport, 2 runs (4 atoms, 5 bands): 13 s (221 irreducible k-points) and 14 s (559 irreducible k-points) on 4 vCPUs (AMD EPYC).", "Together these used 4.8 vCPU-minutes."]}}